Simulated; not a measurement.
{"formula": "NaSn(HPO4)F", "space_group": "Pnma", "property": "refractive index and optical absorption", "method": {"name": "r²SCAN+rVV10 by independent particles, moved to HSE06's gap, without excitons, local fields, phonons or spin–orbit coupling", "program": "dft", "known_error": "In our tests on 54 crystals with direct gaps over 1.2 eV, it missed the refractive index measured below the gap by 3% on average, while Abbe numbers were about a quarter too high, and absorption near the edge was often only half the measured."}, "notes": ["Local fields would lower the index and the absorption most for light polarised perpendicular to its layers. In our tests on four layered semiconductors, that index less the one within the layers was 0.2 to 0.6 too high, so a large birefringence may be half the real one, and a small one many times too small or of the wrong sign.", "Coordinates of k are in the reciprocal axes of the conventional cell.", "The remaining notes are on the crystal's structure and ground state.", "The gap in r²SCAN+rVV10 is typically 20 to 30% too narrow, by our tests."], "structure": {"cell": {"a": 4.74, "b": 5.187, "c": 18.553}, "sites": [["Na", "4c", 0.2252, 0.25, 0.008], ["Sn", "4c", 0.286, 0.25, 0.6411], ["H", "4c", 0.1822, 0.25, 0.2557], ["P", "4c", 0.263, 0.25, 0.3714], ["O", "4c", 0.3493, 0.25, 0.2872], ["O", "4c", 0.4461, 0.25, 0.1232], ["O", "8d", 0.0997, 0.5091, 0.9039], ["F", "4c", 0.1645, 0.25, 0.5358]], "relaxed_in": "r²SCAN+rVV10", "starting_structure": "a measured one from the Crystallography Open Database"}, "values": {"refractive_index_at_long_wavelengths": 1.73, "electronic_permittivity": 2.99, "refractive_index_at_589_nm": 1.76, "refractive_index_at_589_nm_by_polarisation": {"along a": 1.79, "along b": 1.78, "along c": 1.71}, "birefringence_at_long_wavelengths": 0.069, "birefringence_at_589_nm": 0.078, "abbe_number": 31, "onset_of_direct_absorption_at_1_per_μm_eV": 5.21, "onset_above_band_gap_eV": 0.68, "onset_of_direct_absorption_at_10_per_μm_eV": 5.36, "direct_absorption_at_589_nm_per_μm": 0, "efficiency_of_an_ideal_solar_cell_0.5_μm_thick_by_direct_absorption_percent": 0.0}, "ground_state": {"method": "r²SCAN+rVV10", "program": "dft", "energy_above_hull_meV_per_atom": 0, "magnetic_order": "none"}, "notes_on_the_results": {"notes": ["Every transition is moved up by 0.70 eV, which makes the least direct gap 4.96 eV, as in HSE06. The band gap in HSE06 is 4.53 eV, and without phonons nothing is absorbed between the two.", "The transition across r²SCAN+rVV10's least direct gap, at a point near k = (0, 0.48, 0), is weak: its Kane energy 2|p|²/m is 0.06 eV, as a mean over polarisations (0.00 along a, 0.00 along b and 0.18 along c). Several states lie at each end, and the Kane energy is summed over those at one end. The first transition at that point whose mean Kane energy is 1 eV or more lies 0.60 eV higher.", "Some polarisation reaches 1 per μm at 5.19 eV, and at 5.50 eV all of them do, a spread of 0.31 eV. By axis, it is first reached at 5.20 eV along a, 5.50 eV along b and 5.19 eV along c.", "Up to 12 eV, the mean ε₂, smoothed by 0.1 eV, has peaks of 3.9 at 5.9 eV, 2.5 at 7.1 eV, 2.6 at 7.8 eV and 2.1 at 11.0 eV.", "The onsets share the error of HSE06's gap. In our tests on crystals other than halides to which it gave 4 to 6 eV, HSE06 missed 14 measured band gaps by 0.4 eV on average, nearly always too narrow, and 28 edges of absorption by as much, either way."]}, "run_times": {"this_property": ["HSE06 single point with band energies (36 atoms, 12 k-points, bands at 6 k-points): 33 s on 16 vCPUs (AMD EPYC).", "r²SCAN+rVV10 single point with independent-particle optics, 2 runs (36 atoms, 40 k-points): 28 s (1 k-point for the optics, 60 empty bands) and 4.4 min (101 empty bands, k·p interpolation between the k-points) on 16 vCPUs (AMD EPYC).", "Together these used 86 vCPU-minutes."]}}